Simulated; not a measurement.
{"formula": "TiWO4", "space_group": "Cmmm", "property": "electric field gradients and quadrupole couplings", "method": {"name": "r²SCAN+U (U = 1.4 eV on Ti and 3 eV on W)", "program": "dft", "known_error": "In our tests on 74 crystals, none a known magnet or with a U, 83 quadrupole couplings lay typically 10% from the measured ones, but small ones can be far off, and in four salts with nearly degenerate d orbitals Fe's Mössbauer splittings were mostly 1.6 to 3 times too large."}, "notes": ["The gradients are for atoms at rest. Vzz is the tensor's principal value of largest size. A coupling is the size of eQVzz/h, for the isotope's tabulated quadrupole moment Q (Stone, IAEA, INDC(NDS)-0833, 2021). A site's number counts its element's sites in the structure's order.", "Spin–orbit coupling is left out, which can move the gradients at and beside W. In our tests it moved some heavy elements' by next to nothing, and Bi's in Bi₂Se₃ by over half.", "We haven't compared a gradient at W with measurement, so the known error doesn't cover it.", "The gradients are those of the magnetic state, whose order, uneven filling of the orbitals or slight distortion can give a site a gradient or an asymmetry that the structure's symmetry forbids. Where it makes a site's atoms differ, the largest is given. An NQR line leaves out the hyperfine field of that order, which would split it.", "The remaining notes are on the crystal's structure and ground state.", "The gap in r²SCAN+U may be too narrow, but a U on Mo or W can also open a gap in a crystal that is really a metal.", "The magnetic orders were compared without spin–orbit coupling, which is strong on W, and can change which is lowest.", "r²SCAN+U can choose the wrong magnetic order, or give one to a crystal that really has none."], "caution": "Some of these results are doubtful; see the notes after them.", "structure": {"cell": {"a": 6.565, "b": 6.678, "c": 3.023}, "sites": [["Ti", "2a", 0, 0, 0], ["W", "2c", 0.5, 0, 0.5], ["O", "4h", 0.195, 0, 0.5], ["O", "4i", 0, 0.2913, 0]], "relaxed_in": "r²SCAN+U (U = 1.4 eV on Ti and 3 eV on W)", "starting_structure": "a calculated one from the Alexandria database"}, "values": {"sites": {"Ti": {"Vzz_1e21_V_per_m2": -3.13, "asymmetry": 0.64, "Vzz_axis": "along b (towards a neighbouring O)", "isotope": "49Ti", "quadrupole_coupling_size_MHz": 18.7, "highest_NQR_line_MHz": 3.83}, "W": {"Vzz_1e21_V_per_m2": -26.6, "asymmetry": 0.64}, "O1": {"Vzz_1e21_V_per_m2": 3.38, "asymmetry": 0.85, "isotope": "17O", "quadrupole_coupling_size_MHz": 2.09, "highest_NQR_line_MHz": 0.568}, "O2": {"Vzz_1e21_V_per_m2": -4.03, "asymmetry": 0.21, "isotope": "17O", "quadrupole_coupling_size_MHz": 2.5, "highest_NQR_line_MHz": 0.743}}}, "ground_state": {"method": "r²SCAN+U", "program": "dft", "energy_above_hull_meV_per_atom": 19, "magnetic_order": "antiferromagnetic"}, "notes_on_the_results": {"notes": ["Where the asymmetry is near 1, Vzz's sign and axis say little.", "The remaining notes are on the crystal's structure and ground state.", "Another structure of this formula, one from the Materials Project in space group P2/m, lies 6 meV per atom below the crystal.", "In rougher runs, whose k-points may differ, another magnetic order has nearly the lowest one's energy, and a gap in r²SCAN+U that is about 0.4 eV narrower.", "Against the structure on which the magnetic orders were first compared, the lowest one's relaxation strains the crystal by up to 2.9% and shifts atoms by up to 0.04 Å.", "The electrons with a U may settle in several states, and this is the lowest that a search found in this cell.", "A U works against bonds between atoms of Mo or W, and favours moments in their place: in our tests with r²SCAN, it removed the pairs of MoO₂'s measured structure, and took the real La₂Mo₂O₇ from 9 to 67 meV per atom above the hull. Here such atoms have moments and lie near enough to bond, so those moments, the structure and any gap may be false, and the crystal may seem more stable than it is."]}, "run_times": {"this_property": ["r²SCAN+U single point with electric field gradients (24 atoms, 192 k-points, spin-polarised): 34 s on 16 vCPUs (AMD EPYC)."]}}